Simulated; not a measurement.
{"formula": "LaAgSn", "space_group": "P-6m2", "property": "Mössbauer parameters", "of": {"nucleus": "119Sn"}, "method": {"name": "r²SCAN", "program": "dft", "known_error": "In our tests its isomer shifts missed 27 measured ones by 0.12 mm/s on average, and its splittings were typically a quarter off, and too large for tin(II)."}, "notes": ["The parameters are for atoms at rest. Velocities are for the γ ray of 23.87 keV. The splitting has the sign of eQVzz, for the excited level's tabulated quadrupole moment Q of −132 mb (Stone, IAEA, INDC(NDS)-0833, 2021).", "The isomer shift is against CaSnO₃ or SnO₂, from the density at the nucleus by a straight line that is fitted to the measured shifts of 27 sites. How well it ranks similar crystals hasn't been tested.", "Spin–orbit coupling is left out, which can move the gradients at and beside Sn. In our tests it moved some heavy elements' by next to nothing, and Bi's in Bi₂Se₃ by over half."], "caution": "The crystal's structure or ground state is in some doubt; see the notes after the results.", "values": {"sites": {"Sn": {"isomer_shift_mm_per_s": 1.82, "quadrupole_splitting_mm_per_s": -0.63, "Vzz_1e21_V_per_m2": 7.66, "asymmetry": 0, "Vzz_axis": "along c"}}}, "structure": {"cell": {"a": 4.812, "c": 4.01}, "sites": [["La", "1a", 0, 0, 0], ["Ag", "1d", "1/3", "2/3", 0.5], ["Sn", "1f", "2/3", "1/3", 0.5]], "relaxed_in": "r²SCAN", "starting_structure": "a guess, made by putting other elements into a known structure and scaling its cell"}, "ground_state": {"method": "r²SCAN", "program": "dft", "energy_above_hull_meV_per_atom": 74, "magnetic_order": "none"}, "notes_on_the_results": {"notes": ["By Löwdin's projections, Sn's valence shell holds 1.43 s and 3.23 p electrons, of which the p orbital along the axis of Vzz holds 1.01 electrons, and the two across it 1.11 each on average. These counts move charge from anions to cations, so they compare only between sites with like neighbours, and to about 0.03 electron. In our tests an imbalance of under 0.2 electron followed the gradient poorly. In a few test crystals an s electron was worth about +3.6 mm/s of shift, and a p electron −0.4.", "The remaining notes are on the crystal's structure and ground state.", "The crystal lies 74 meV per atom above another structure of this formula, one built by analogy with a form of PrAgSn, in space group P6_3mc."]}, "run_times": {"this_property": ["r²SCAN single point with electric field gradients (3 atoms, 14,812 k-points): 11 s on 16 vCPUs (AMD EPYC).", "r²SCAN single point with electric field gradients (3 atoms, 5,780 k-points): 60 s on 4 vCPUs (Intel Xeon).", "r²SCAN single point (3 atoms, 3,136 k-points): 39 s on 4 vCPUs (Intel Xeon).", "Together these used 9.5 vCPU-minutes."]}}